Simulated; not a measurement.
{"formula": "ScVO4", "space_group": "I4_1/a", "property": "band gap under pressure", "method": {"name": "r²SCAN, from cells of slightly less and more volume with the shape and atoms relaxed, at 0 K", "program": "dft", "known_error": "In our tests of r²SCAN on nine mostly stiff crystals without moments, the gap's dE/d ln V was on average 1.0 eV from the measured one and its dE/dP 7 meV per GPa, though a soft crystal's error per GPa can be many times that."}, "notes": ["The remaining notes are on the crystal's structure and ground state.", "In our tests on thirteen oxides of pentavalent V, the gap in r²SCAN was from 13% narrower than the measured one to 30% wider, and more often wider."], "caution": "Some of these results are doubtful; see the notes after them.", "structure": {"origin_choice": 2, "cell": {"a": 4.851, "c": 10.622}, "sites": [["Sc", "4a", 0, 0.25, 0.125], ["V", "4b", 0, 0.25, 0.625], ["O", "16f", 0.1618, 0.0111, 0.2929]], "relaxed_in": "r²SCAN", "starting_structure": "a calculated one from the Open Quantum Materials Database"}, "values": {"gap_slope_with_pressure_meV_per_GPa": 1.8, "gap_slope_with_log_volume_eV": -0.3, "least_direct_gap_slope_with_log_volume_eV": -0.3, "hydrostatic_bulk_modulus_GPa": 172}, "measured": ["Measured on ScVO4 (zircon, I41/amd): bulk modulus 178 GPa (300 K, high-pressure powder XRD)."], "ground_state": {"method": "r²SCAN", "program": "dft", "energy_above_hull_meV_per_atom": 24, "band_gap_eV": 2.77, "magnetic_order": "none"}, "notes_on_the_results": {"notes": ["With 2% less and more volume (steps of 0.02 in ln V), and the shape and atoms relaxed, the pressure changes by +3.60 and −3.28 GPa, which is a bulk modulus of 172 GPa. Each 1% of volume changes a by 0.26% and c by 0.49%.", "The r²SCAN gap changes by +7 meV when squeezed and by −5 meV when stretched, so dE/d ln V is −0.30 eV and dE/dP is 1.8 meV per GPa.", "The gap stays direct, so the least direct gap has nearly the same slope.", "A slope of under 1 eV in the volume is within the method's error, so even its sign is unsure.", "The remaining notes are on the crystal's structure and ground state.", "The crystal lies 24 meV per atom above another structure of this formula, a measured one (COD 4501809) in space group I4_1/amd."]}, "run_times": {"this_property": ["r²SCAN relaxation in a fixed cell, 5 runs (12 atoms, 288 k-points): from 4 s (1 step) to 13 s (2 steps) on 16 vCPUs (AMD EPYC), summing to 48 s.", "r²SCAN single point with band energies, 3 runs (12 atoms, 75 k-points, bands at 34 k-points): 3 to 4 s each on 4 vCPUs (AMD EPYC), summing to 10 s.", "Together these used 13 vCPU-minutes."]}}